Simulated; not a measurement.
{"formula": "GaBrCl", "space_group": "C2/m", "property": "effective masses", "method": {"name": "r²SCAN+rVV10 without spin–orbit coupling or phonons, as the bare bands' conductivity masses, averaged over each edge's carriers at 300 K", "program": "The DFT code and BoltzTraP2 26.3.1", "known_error": "In our tests against HSE06 with spin–orbit coupling, r²SCAN's mean masses were 8% off for the electrons of 12 semiconductors and 13% off for the holes of nine, which were mostly too light."}, "notes": ["A carrier's mass is the harmonic mean over directions.", "The distance to the next band is the least at one k-point, among the states within 0.1 eV of the edge.", "Coordinates of k are in the reciprocal axes of the conventional cell.", "The remaining notes are on the crystal's structure and ground state.", "The gap of a halide in r²SCAN+rVV10 is typically 25 to 35% too narrow, by our tests."], "caution": "Some of these results are doubtful; see the notes after them.", "structure": {"cell": {"a": 9.758, "b": 7.17, "c": 5.089, "beta": 103.28}, "sites": [["Ga", "4i", 0.0701, 0, 0.332], ["Br", "4i", 0.3127, 0, 0.4262], ["Cl", "4g", 0, 0.2276, 0]], "relaxed_in": "r²SCAN+rVV10", "starting_structure": "a calculated one from the Alexandria database"}, "values": {"electron_mass_mₑ": 0.47, "electron_masses_by_direction_mₑ": {"at 6° from a": 0.26, "at 6° from the normal to the ab plane": 0.69, "along b": 1.0}, "electron_density_of_states_mass_mₑ": 0.86, "effective_density_of_conduction_states_at_300_K_per_cm3": 2e+19, "conduction_bottom_at": "near k = (0.52, 0, −0.27)", "distance_to_the_next_conduction_band_eV": 0.88, "hole_mass_mₑ": 1.3, "hole_masses_by_direction_mₑ": {"at 18° from [10−1]": 0.56, "at 17° from [101]": 2.4, "along b": 5.4}, "hole_density_of_states_mass_mₑ": 4.3, "effective_density_of_valence_states_at_300_K_per_cm3": 2.2e+20, "valence_top_at": "near k = (0.4, 0.16, −0.41)", "distance_to_the_next_valence_band_eV": 0.16}, "ground_state": {"method": "r²SCAN+rVV10", "program": "dft", "energy_above_hull_meV_per_atom": 13, "magnetic_order": "none"}, "notes_on_the_results": {"notes": ["The valence band comes within 0.02 eV of its top at a point near k = (0.4, 0.18, −0.41) too.", "HSE06 puts the valence top near k = (0.4, 0.07, −0.39), so the holes' masses may differ from these.", "The remaining notes are on the crystal's structure and ground state.", "The crystal's relaxation began in space group P-1 with 6 atoms in the primitive cell, and ended within 0.03 Å of the higher symmetry of space group C2/m."]}, "run_times": {"this_property": ["r²SCAN+rVV10 single point with band energies, 5 runs (6 atoms, 64 k-points): from 6 s (bands at 162 k-points) to 14 s (bands at 320 k-points) on 16 vCPUs (Intel Xeon), summing to 42 s.", "r²SCAN+rVV10 single point with band energies (6 atoms, 64 k-points, bands at 2 k-points): 8 s on 4 vCPUs (Intel Xeon).", "BoltzTraP2, band interpolation and Boltzmann transport (6 atoms, 3 bands, 668 irreducible k-points): 11 s on 4 vCPUs (AMD EPYC).", "Together these used 12 vCPU-minutes."]}}